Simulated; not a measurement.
{"formula": "RbNp2Cl11", "space_group": "Ibam", "property": "electric field gradients and quadrupole couplings", "method": {"name": "r²SCAN+U (U = 1 eV on Np)", "program": "dft", "known_error": "In our tests on 74 crystals, none a known magnet or with a U, 83 quadrupole couplings lay typically 10% from the measured ones, but small ones can be far off, and in four salts with nearly degenerate d orbitals Fe's Mössbauer splittings were mostly 1.6 to 3 times too large."}, "notes": ["The gradients are for atoms at rest. Vzz is the tensor's principal value of largest size. A coupling is the size of eQVzz/h, for the isotope's tabulated quadrupole moment Q (Stone, IAEA, INDC(NDS)-0833, 2021). A site's number counts its element's sites in the structure's order.", "Spin–orbit coupling is left out, which can move the gradients at and beside Np. In our tests it moved some heavy elements' by next to nothing, and Bi's in Bi₂Se₃ by over half.", "The gradients are those of the magnetic state, whose order, uneven filling of the orbitals or slight distortion can give a site a gradient or an asymmetry that the structure's symmetry forbids. Where it makes a site's atoms differ, the largest is given. An NQR line leaves out the hyperfine field of that order, which would split it.", "The remaining notes are on the crystal's structure and ground state.", "The ground state's moments on neptunium are the spins alone, without the orbital moments that spin–orbit coupling brings. The real moments on neptunium, and their order, may be quite different, or they may vanish.", "r²SCAN+U can choose the wrong magnetic order, or give one to a crystal that really has none."], "caution": "The crystal's structure or ground state is in some doubt; see the notes after the results.", "structure": {"cell": {"a": 12.218, "b": 12.43, "c": 13.773}, "sites": [["Rb", "4a", 0, 0, 0.25], ["Np", "8j", 0.1516, 0.3395, 0], ["Cl", "4d", 0.5, 0, 0], ["Cl", "8j", 0.2121, 0.6932, 0], ["Cl", "16k", 0.0447, 0.2412, 0.1275], ["Cl", "16k", 0.2447, 0.0612, 0.3714]], "relaxed_in": "r²SCAN+U (U = 1 eV on Np)", "starting_structure": "a calculated one from the Alexandria database"}, "values": {"sites": {"Rb": {"Vzz_1e21_V_per_m2": 1.08, "asymmetry": 0.61, "isotope": "87Rb", "quadrupole_coupling_size_MHz": 3.48, "highest_NQR_line_MHz": 1.84}, "Np": {"Vzz_1e21_V_per_m2": null}, "Cl1": {"Vzz_1e21_V_per_m2": 11.0, "asymmetry": 0.12, "Vzz_axis": "towards a neighbouring Np", "isotope": "35Cl", "quadrupole_coupling_size_MHz": 21.8, "highest_NQR_line_MHz": 10.9}, "Cl2": {"Vzz_1e21_V_per_m2": 4.9, "asymmetry": 0.63, "Vzz_axis": "towards a neighbouring Np", "isotope": "35Cl", "quadrupole_coupling_size_MHz": 9.68, "highest_NQR_line_MHz": 5.15}, "Cl3": {"Vzz_1e21_V_per_m2": 8.1, "asymmetry": 0.24, "Vzz_axis": "towards a neighbouring Np", "isotope": "35Cl", "quadrupole_coupling_size_MHz": 16.0, "highest_NQR_line_MHz": 8.07}, "Cl4": {"Vzz_1e21_V_per_m2": 7.84, "asymmetry": 0.17, "Vzz_axis": "towards a neighbouring Np", "isotope": "35Cl", "quadrupole_coupling_size_MHz": 15.5, "highest_NQR_line_MHz": 7.78}}}, "ground_state": {"method": "r²SCAN+U", "program": "dft", "energy_above_hull_meV_per_atom": 64, "magnetic_order": "antiferromagnetic"}, "notes_on_the_results": {"notes": ["In 10²¹ V/m², Vzz comes out as +10.7 (asymmetry 0.24) at Np. That isn't given as a value, since the f shell may be partly filled, and this calculation can't be relied on for which of its orbitals are filled.", "By Löwdin's projections, Cl1's p orbital along the axis of Vzz holds 1.65 electrons, and the two across it 1.84 each on average; Cl3's p orbital along the axis of Vzz holds 1.65 electrons, and the two across it 1.82 each on average; Cl4's p orbital along the axis of Vzz holds 1.66 electrons, and the two across it 1.81 each on average. These counts move charge from anions to cations, so they compare only between sites with like neighbours, and to about 0.03 electron. In our tests an imbalance of under 0.2 electron followed the gradient poorly.", "The remaining notes are on the crystal's structure and ground state.", "The electrons with a U may settle in several states, and this is the lowest that a search found in this cell."]}, "run_times": {"this_property": ["r²SCAN+U single point with electric field gradients (28 atoms, 45 k-points, spin-polarised): 2.7 min on 16 vCPUs (Intel Xeon).", "r²SCAN+U single point (28 atoms, 45 k-points, spin-polarised): 2.8 min on 16 vCPUs (Intel Xeon).", "Together these used 87 vCPU-minutes."]}}